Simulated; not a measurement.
{"formula": "K3SbS4", "space_group": "Cmc2_1", "property": "the electronic and static permittivities, Born charges and optical vibrations at Γ", "method": {"name": "the dielectric response, starting from the crystal as relaxed in revPBE", "program": "our DFT code", "run_in": "revPBE", "as_run": ["Our DFT code calculated the response to a field and the vibrations at Γ by perturbation theory in revPBE, for the relaxed crystal."], "by_quantity": ["birefringence: revPBE, of the electrons alone, at long wavelengths; in size", "refractive index: revPBE, of the electrons alone, at long wavelengths"], "in_general": "Perturbation theory gives the electronic permittivity and, except in most magnets, the Born charges. Where it can't take the ground state's functional, another stands in. Harmonic vibrations give the ions' part. Against measurements, r²SCAN's electronic permittivity was typically 5% off (HSE06's 2%), at worst 31% high or 66% low, and the top frequency 3%. Across 120 crystals, r²SCAN's static permittivity was typically 4% off below 20, and 21% above. Our DFT code gives the electrons' response and force constants. A repeat uses VASP. Our own scripts take slopes where runs give only forces or Berry phases, impose symmetry and sum rules, find the modes, and apply Gonze and Lee's formulas."}, "notes": ["Our DFT code calculated the response to a field and the vibrations at Γ by perturbation theory in revPBE, for the relaxed crystal."], "caution": "Some of these results are doubtful; see the notes after them.", "structure": {"cell": {"a": 11.243, "b": 11.817, "c": 7.998}, "sites": [["K", "4a", 0, 0.1906, 0], ["K", "8b", 0.2168, 0.4595, 0.0029], ["Sb", "4a", 0, 0.2584, 0.5011], ["S", "4a", 0, 0.078, 0.3684], ["S", "4a", 0, 0.4035, 0.294], ["S", "8b", 0.1725, 0.2755, 0.6704]], "relaxed_in": "revPBE", "starting_structure": "a measured one from the Crystallography Open Database"}, "values": {"electronic_permittivity": 3.46, "static_permittivity": 10.2, "refractive_index": 1.86, "birefringence": 0.01, "lowest_optical_vibration_at_Γ_in_cm⁻¹": -14, "highest_vibration_at_Γ_without_the_longitudinal_shift_in_cm⁻¹": 358, "highest_vibration_at_Γ_with_the_longitudinal_shift_in_cm⁻¹": 369}, "notes_on_the_results": {"notes": ["Electronic permittivity ε∞, with the ions held: 3.47 along a, 3.43 along b and 3.47 along c, with a mean of 3.46. Well below the gap and above the vibrations, the mean gives a refractive index of 1.860, and the birefringence is 0.010.", "Born charges in e, as means over directions: K1 +1.24 (principal values +1.10, +1.12 and +1.49), K2 +1.23 (principal values +1.06, +1.12 and +1.52), Sb +2.69, S1 −1.64 (principal values −2.28, −1.37 and −1.26), S2 −1.62 (principal values −2.26, −1.31 and −1.28), S3 −1.56 (principal values −2.13, −1.32 and −1.24). For a shift and a field along c they are +1.49, +1.12, +2.70, −1.37, −1.91 and −1.57.", "Static permittivity, with the ions free and the cell held: 13.7 along a, 8.27 along b and 8.67 along c, with a mean of 10.2. Of the 6.75 that the ions add to the mean, 2.31 comes from the vibration at 34 cm⁻¹ (kinetic energy 82% K) and 0.65 from that at 64 cm⁻¹ (79% K and 13% Sb). No mean frequency of the polar vibrations is given, since the lowest vibration came out imaginary.", "Optical vibrations at Γ, without the longitudinal shift, run from 14i to 358 cm⁻¹, and number 45. The lowest one's kinetic energy is 75% K and 18% S, and the highest one's 72% S and 27% Sb. With the field that a long polar wave brings, the highest frequency in any direction is 369 cm⁻¹.", "The lowest frequency is too near zero to tell whether the crystal would distort, since for such a vibration a real one under 20 cm⁻¹ can't be told from an imaginary one.", "By site, the lowest vibration's kinetic energy is 55% K1, 20% K2 and 18% S3."], "on_the_method": {"caveats": ["No mean frequency of the polar vibrations is given, since the lowest vibration came out imaginary.", "The lowest frequency is too near zero to tell whether the crystal would distort, since for such a vibration a real one under 20 cm⁻¹ can't be told from an imaginary one."]}}, "run_times": {"this_calculation": ["Our DFT code, revPBE DFPT Γ-point phonons, permittivity and Born charges with their ground state (16 atoms, 32 k-points, 32-point k-mesh for the density and further k-points of its own for the field's response): 85 s on 16 vCPUs (Intel Xeon)."]}}